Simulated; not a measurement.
{"material": "amorphous SiO₂/largely crystalline HfO₂ with an oxide layer of Tm", "family": "dipole layers between amorphous silica and largely crystalline hafnia", "design": {"dopant": "Tm", "codopant": null, "share": 50}, "added_cations_1e14_per_cm2": {"Tm": 7.26}, "method": "Learned potentials made this structure. NEP89 quenched the two films, and PET-MAD relaxed them, and then, with every mass set to 25 u, melted the middle of the stack at 5000 K, held it at 3200 K for 4.5 ps, cooled it to 1400 K in 9 ps and then to 100 K, and relaxed it. r²SCAN in our DFT code at 500 eV (PAW, Γ point, dipole correction) then relaxed it for up to 12 steps, towards 0.12 eV/Å. Atoms tagged 0 stayed where the potentials put them, and those tagged 2 moved as one body. The undoped stacks' and crystalline oxides' values were calculated beforehand in our DFT code, with the same PAW files. A threshold shift is the vacuum step of a blank, which is the same stack with a layer of HfO₂, less this stack's. The learned potential is poor for open 4f shells, so it melted Lu in place of Tm, and only the DFT relaxation tells the two apart. There Tm is trivalent, with its 4f electrons held in the core, so their levels are left out of the gap.", "check_against_measurements": "This method missed its check: for six elements, differences between mean shifts were 0.32 V off, where 0.25 was allowed and predicting no change gives 0.44. That supports a large change's direction, and not its size. The other quantities are unchecked. No measured shift was compared for Tm.", "limits": "There is no silicon channel, gate metal or fixed charge, and the layer was put at the interface by hand. The potentials have no explicit long-range electrostatics. PET-MAD's energies favour large dipoles more than r²SCAN's do, so it probably exaggerates differences between layers. The slab's free faces can set its gap. The melt's height is fixed by an assumed volume for each oxide, which the added thickness mostly repeats.", "note": "This is one small glass. Its step scatters from glass to glass by 0.6 to 1.2 V, depending on the layer, so only the mean of many is a prediction. A state's shares are as our DFT code divides it among the atoms, and another division would give other shares.", "caution": "Some of these results are doubtful; see the notes after them.", "zero_of_the_shifts": "The blank only adds HfO₂ to HfO₂, which should shift nothing, yet its vacuum step lies 0.26 ± 0.05 V from that of the stack with no layer, for an unknown cause. So the zero of these shifts is unsure by about that much, and those from the blank were mostly more negative than the measured ones.", "threshold_shift_of_all_cells_V": {"mean": -0.266, "standard_error": 0.083, "cells": 126, "mean_from_the_stack_with_no_layer": -0.01}, "r2SCAN": {"vacuum_step_hafnia_less_silica_eV": -0.181, "slab_gap_eV": 4.261, "highest_filled_state_shares": {"Si": 0.0, "O": 0.95, "Hf": 0.04, "Tm": 0.0}, "lowest_empty_state_shares": {"Si": 0.1, "O": 0.63, "Hf": 0.16, "Tm": 0.11}, "threshold_shift_V": -1.911, "largest_force_left_eV_per_angstrom": 1.305, "dopants": {"Tm": {"effective_coordination_number": 4.89, "oxygen_bond_angstrom": 2.192, "share_of_its_oxygens_on_Si": 0.27, "share_of_its_oxygens_on_Hf": 0.62}}, "Si_O_Si_bridges": 45, "oxygens_on_one_Si": 6, "O_O_bonds": 0}, "structure_from_the_learned_potentials": {"cell_angstrom": [10.5, 10.5, 29.0], "elements": "Si O Si Si Si O O O O Si O O Si O O O O O Si O O Si O O Si Si O Si O Si O O O O Si O O Si O Si O O O Si Si O Si Si Si O Si O O O Si O O O O O O O O Si O O O O O Si O O O Hf Hf Hf Hf Hf Hf O Hf O Hf O O O O O Hf Hf O O O O Hf O O O Hf O O O O O Hf O O O O Hf Hf Hf Hf O O O O O O O O Hf O Hf O O O Hf O O O O Hf O O O O Hf O Hf O O Hf O O O Tm Tm O O O Tm Tm Tm O O Tm O O O O Tm Tm O", "tags": "11110110001110111110001100100110001001000111100100111100011001000011011112122121111121212221122221111212121121221211221111211221112211222222122211111111111111111111", "positions_angstrom": [[8.663, 8.624, 12.158], [9.168, 10.16, 12.168], [5.939, 7.671, 11.687], [2.285, 7.287, 9.598], [8.864, 7.868, 6.475], [10.192, 2.088, 12.008], [1.654, 6.077, 10.498], [5.533, 2.681, 6.812], [7.373, 4.471, 6.172], [2.384, 2.802, 9.028], [7.033, 8.52, 12.539], [9.325, 4.006, 10.474], [5.098, 4.892, 11.815], [10.433, 10.126, 8.703], [3.769, 10.321, 15.222], [8.79, 1.165, 9.961], [8.829, 8.143, 10.594], [3.283, 1.752, 9.831], [7.818, 7.46, 9.515], [9.747, 3.645, 5.523], [7.304, 3.575, 8.616], [9.928, 2.061, 5.903], [4.361, 10.044, 10.584], [6.009, 6.158, 12.28], [4.35, 5.27, 8.932], [6.373, 3.944, 7.322], [2.35, 8.53, 10.59], [0.784, 9.171, 7.691], [3.167, 4.187, 8.813], [2.0, 5.651, 12.044], [1.029, 4.27, 12.241], [6.188, 0.344, 5.793], [8.029, 0.079, 7.639], [1.421, 7.861, 8.376], [0.156, 3.383, 11.144], [2.064, 2.247, 7.564], [4.922, 0.519, 8.146], [6.024, 1.998, 12.209], [10.311, 8.581, 6.554], [8.949, 4.845, 6.305], [3.718, 6.763, 9.011], [9.275, 7.738, 13.314], [6.622, 5.441, 15.253], [8.525, 4.517, 9.168], [4.623, 0.867, 9.73], [1.906, 10.106, 7.008], [2.13, 1.106, 6.431], [8.919, 1.138, 11.59], [5.07, 1.144, 6.646], [5.334, 5.141, 7.663], [5.142, 0.557, 14.892], [5.683, 1.624, 16.037], [5.725, 1.649, 10.635], [7.867, 5.876, 9.686], [7.746, 10.481, 6.033], [3.649, 1.097, 5.847], [9.071, 6.394, 5.8], [5.224, 4.863, 10.214], [5.707, 3.569, 12.472], [9.815, 1.931, 7.532], [0.899, 1.515, 5.432], [6.439, 9.994, 14.892], [9.45, 4.824, 7.862], [9.256, 0.728, 8.471], [8.181, 7.773, 7.96], [7.981, 8.925, 5.593], [3.527, 5.086, 12.15], [7.621, 1.741, 12.34], [8.751, 1.072, 5.316], [3.375, 9.25, 11.587], [6.319, 7.835, 10.106], [1.062, 3.0, 9.89], [1.927, 9.181, 19.937], [7.138, 9.266, 23.255], [5.335, 7.743, 18.182], [8.888, 6.682, 22.156], [5.386, 1.43, 22.154], [3.608, 5.029, 19.5], [5.386, 6.68, 22.157], [7.018, 6.34, 18.034], [7.041, 4.99, 19.593], [5.458, 1.151, 19.956], [8.884, 2.548, 18.399], [3.775, 6.286, 17.918], [1.885, 0.061, 23.625], [9.879, 4.21, 17.741], [0.141, 5.274, 21.677], [1.931, 6.342, 20.006], [0.137, 9.269, 23.256], [1.886, 6.68, 22.161], [0.133, 0.023, 21.672], [1.958, 1.22, 19.946], [1.781, 3.96, 19.221], [3.635, 0.018, 21.67], [0.137, 4.017, 23.258], [7.138, 2.544, 21.866], [1.884, 2.867, 23.681], [3.727, 8.935, 18.008], [8.716, 7.546, 18.11], [9.357, 10.127, 15.626], [8.781, 6.434, 19.94], [8.888, 8.118, 23.683], [0.152, 1.504, 18.168], [5.386, 0.059, 23.626], [7.23, 10.219, 19.618], [0.138, 7.799, 21.866], [0.077, 6.714, 18.124], [7.063, 3.653, 17.938], [8.885, 0.06, 23.63], [3.658, 10.242, 19.576], [8.888, 1.431, 22.155], [3.637, 9.267, 23.254], [0.264, 10.419, 19.537], [1.886, 8.12, 23.684], [5.548, 9.098, 19.717], [8.819, 7.003, 16.102], [7.139, 0.017, 21.67], [3.636, 7.793, 21.868], [5.328, 6.42, 19.975], [7.077, 8.852, 17.432], [2.667, 9.756, 12.885], [5.408, 2.343, 18.224], [0.136, 2.551, 21.863], [2.077, 2.356, 18.023], [8.808, 3.883, 19.945], [7.138, 7.793, 21.867], [8.884, 5.309, 23.627], [7.721, 0.532, 16.13], [8.956, 9.161, 19.378], [0.662, 9.492, 17.796], [5.387, 2.867, 23.68], [3.633, 5.266, 21.674], [0.037, 5.177, 19.463], [5.308, 3.826, 19.754], [7.134, 5.267, 21.672], [3.636, 2.544, 21.866], [5.385, 5.308, 23.63], [3.635, 4.015, 23.257], [8.888, 2.868, 23.683], [1.884, 1.432, 22.152], [3.891, 3.658, 17.662], [5.387, 8.118, 23.681], [7.137, 4.015, 23.255], [1.886, 5.31, 23.637], [8.56, 2.347, 16.193], [4.455, 8.112, 12.187], [6.987, 7.611, 15.141], [3.314, 8.391, 14.477], [3.682, 1.136, 18.074], [7.275, 1.029, 18.079], [4.943, 7.46, 15.838], [0.102, 6.956, 14.712], [8.421, 4.587, 16.043], [1.366, 3.661, 14.635], [1.546, 8.331, 15.562], [10.208, 4.854, 14.876], [4.598, 5.242, 16.094], [1.597, 2.068, 16.042], [1.716, 6.719, 13.181], [8.891, 1.14, 20.049], [2.893, 4.876, 15.053], [1.927, 7.796, 18.283], [0.873, 10.39, 15.97], [5.195, 1.211, 13.355]]}, "structure_after_r2SCAN": {"cell_angstrom": [10.5, 10.5, 29.0], "elements": "Si O Si Si Si O O O O Si O O Si O O O O O Si O O Si O O Si Si O Si O Si O O O O Si O O Si O Si O O O Si Si O Si Si Si O Si O O O Si O O O O O O O O Si O O O O O Si O O O Hf Hf Hf Hf Hf Hf O Hf O Hf O O O O O Hf Hf O O O O Hf O O O Hf O O O O O Hf O O O O Hf Hf Hf Hf O O O O O O O O Hf O Hf O O O Hf O O O O Hf O O O O Hf O Hf O O Hf O O O Tm Tm O O O Tm Tm Tm O O Tm O O O O Tm Tm O", "tags": "11110110001110111110001100100110001001000111100100111100011001000011011112122121111121212221122221111212121121221211221111211221112211222222122211111111111111111111", "positions_angstrom": [[8.752, 8.641, 12.077], [9.15, 10.2, 12.076], [5.975, 7.674, 11.629], [2.291, 7.302, 9.592], [8.864, 7.868, 6.475], [10.262, 2.076, 11.956], [1.608, 6.084, 10.424], [5.533, 2.681, 6.812], [7.373, 4.471, 6.172], [2.384, 2.802, 9.028], [7.124, 8.46, 12.477], [9.338, 4.024, 10.48], [5.09, 4.894, 11.749], [10.433, 10.126, 8.703], [4.202, 10.351, 15.17], [8.781, 1.213, 9.926], [8.908, 8.111, 10.543], [3.3, 1.774, 9.841], [7.85, 7.451, 9.502], [9.747, 3.645, 5.523], [7.304, 3.575, 8.616], [9.928, 2.061, 5.903], [4.378, 10.082, 10.581], [5.997, 6.16, 12.202], [4.35, 5.27, 8.932], [6.373, 3.944, 7.322], [2.393, 8.54, 10.589], [0.784, 9.171, 7.691], [3.167, 4.187, 8.813], [1.992, 5.668, 11.963], [1.045, 4.297, 12.21], [6.188, 0.344, 5.793], [8.029, 0.079, 7.639], [1.421, 7.861, 8.376], [0.182, 3.404, 11.132], [2.064, 2.247, 7.564], [4.922, 0.519, 8.146], [6.099, 2.04, 12.093], [10.311, 8.581, 6.554], [8.949, 4.845, 6.305], [3.718, 6.763, 9.011], [9.392, 7.865, 13.299], [7.004, 5.557, 14.864], [8.528, 4.512, 9.171], [4.64, 0.89, 9.718], [1.906, 10.106, 7.008], [2.13, 1.106, 6.431], [8.96, 1.192, 11.54], [5.07, 1.144, 6.646], [5.334, 5.141, 7.663], [5.522, 0.608, 14.744], [6.13, 1.816, 15.699], [5.803, 1.678, 10.53], [7.861, 5.87, 9.68], [7.746, 10.481, 6.033], [3.649, 1.097, 5.847], [9.071, 6.394, 5.8], [5.274, 4.842, 10.161], [5.662, 3.566, 12.423], [9.815, 1.931, 7.532], [0.899, 1.515, 5.432], [6.858, 10.107, 14.723], [9.45, 4.824, 7.862], [9.256, 0.728, 8.471], [8.181, 7.773, 7.96], [7.981, 8.925, 5.593], [3.514, 5.089, 12.002], [7.706, 1.887, 12.28], [8.751, 1.072, 5.316], [3.399, 9.284, 11.59], [6.357, 7.871, 10.06], [1.05, 3.008, 9.856], [2.328, 9.24, 19.394], [7.63, 9.341, 22.909], [5.822, 7.793, 17.977], [9.38, 6.757, 21.81], [5.877, 1.506, 21.808], [4.165, 5.072, 19.203], [5.877, 6.755, 21.812], [7.54, 6.271, 17.645], [7.588, 5.055, 19.251], [6.002, 1.229, 19.574], [9.491, 2.54, 18.044], [4.239, 6.342, 17.609], [2.376, 0.136, 23.279], [11.226, 3.654, 17.643], [0.632, 5.349, 21.331], [2.392, 6.448, 19.632], [0.629, 9.344, 22.91], [2.377, 6.756, 21.815], [0.625, 0.098, 21.326], [2.322, 1.256, 19.634], [2.502, 3.938, 19.304], [4.126, 0.093, 21.324], [0.629, 4.092, 22.912], [7.629, 2.619, 21.52], [2.376, 2.942, 23.336], [4.186, 8.952, 17.68], [9.337, 7.713, 17.96], [9.799, 10.358, 15.153], [9.32, 6.502, 19.642], [9.38, 8.193, 23.337], [0.638, 1.115, 17.733], [5.877, 0.134, 23.281], [7.613, 10.246, 19.229], [0.629, 7.874, 21.52], [0.489, 6.422, 17.669], [7.653, 3.662, 17.634], [9.376, 0.135, 23.285], [4.086, 10.301, 19.214], [9.379, 1.506, 21.81], [4.129, 9.342, 22.908], [0.596, 10.29, 19.276], [2.378, 8.196, 23.338], [5.884, 9.182, 19.502], [9.11, 7.25, 15.903], [7.63, 0.092, 21.324], [4.127, 7.868, 21.523], [5.875, 6.494, 19.647], [7.544, 8.865, 17.566], [2.744, 9.783, 12.917], [5.863, 2.422, 17.894], [0.628, 2.626, 21.517], [2.384, 2.446, 17.876], [9.406, 4.004, 19.416], [7.629, 7.868, 21.521], [9.375, 5.384, 23.282], [8.257, 0.93, 15.626], [9.318, 9.172, 19.471], [0.426, 9.028, 17.564], [5.878, 2.942, 23.334], [4.124, 5.341, 21.328], [0.707, 5.119, 19.183], [5.858, 3.898, 19.409], [7.626, 5.342, 21.326], [4.127, 2.619, 21.521], [5.876, 5.383, 23.284], [4.127, 4.09, 22.912], [9.38, 2.943, 23.338], [2.375, 1.508, 21.806], [4.363, 3.752, 17.367], [5.878, 8.193, 23.335], [7.628, 4.09, 22.91], [2.378, 5.385, 23.291], [9.17, 2.651, 15.832], [4.526, 8.165, 12.151], [7.392, 7.744, 14.771], [3.716, 8.468, 14.453], [4.134, 1.243, 17.803], [7.86, 1.038, 17.611], [5.402, 7.536, 15.566], [0.414, 7.137, 14.675], [8.615, 4.949, 15.954], [1.561, 3.79, 14.727], [2.017, 8.328, 15.636], [10.471, 5.1, 14.874], [4.952, 5.311, 15.803], [2.056, 2.056, 15.835], [1.781, 6.813, 13.017], [9.385, 1.249, 19.667], [3.156, 5.066, 14.867], [2.336, 7.752, 17.812], [1.235, 10.465, 15.888], [5.351, 1.126, 13.176]]}, "notes_on_the_results": {"known_limit": "Where our DFT code holds a lanthanide's 4f shell in the core, it uses pslibrary's PAW files with an added f projector. That projector was set by agreement with VASP, so a repeat in VASP isn't wholly independent. "}, "run_times": ["melt and quench of 2 cells with the learned potential PET-MAD, 64 runs (164 atoms): 2,026 to 4,630 s each on 4 vCPUs (AMD EPYC, Intel Xeon).", "r²SCAN relaxation in our DFT code, 127 runs (164 atoms): 117 to 1,345 s each on 16 vCPUs (AMD EPYC, Intel Xeon).", "HSE06 single point in our DFT code, 4 runs (164 atoms): 503 to 930 s each on 16 vCPUs (AMD EPYC, Intel Xeon)."]}